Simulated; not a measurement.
{"formula": "YbCu3Mn4O12", "space_group": "Im-3", "property": "magnetic ground state among collinear orders", "method": {"name": "r²SCAN+U (U = 1.7 eV on Mn)", "program": "dft", "known_error": "On oxides and halides with a U in our tests, it told rightly whether a magnet has a net moment or is an antiferromagnet in 158 of 184, missed measured ordered moments by 0.3 μB on average, and gave an order to 10 of 11 that really have none."}, "notes": ["The moments are spins alone, and a site's is that within a sphere whose radius is about 0.4 of its atom's shortest bond.", "The values with spin–orbit coupling rest on a further run, with no atom moved and the spins started along c. All the others leave it out.", "The polarisation is averaged over about 0.1 eV.", "r²SCAN binds trivalent Yb too weakly, by about 0.6 eV for each Yb atom beyond its usual error, and divalent YbCl₂ by 0.4, in our tests against measurement. It also puts Yb's filled 4f levels too high, which narrows the gap of a compound of divalent Yb or closes it. r²SCAN binds monovalent Cu in oxides too weakly against divalent Cu and the metal, by about 0.1 eV for each Cu atom in our test against measurement. So it makes Cu₂O unstable against CuO and Cu, though the real one is stable."], "caution": "Some of these results are doubtful; see the notes after them.", "structure": {"cell": {"a": 7.239}, "sites": [["Yb", "2a", 0, 0, 0], ["Cu", "6b", 0, 0.5, 0.5], ["Mn", "8c", 0.25, 0.25, 0.25], ["O", "24g", 0, 0.1777, 0.2984]], "relaxed_in": "r²SCAN+U (U = 1.7 eV on Mn)", "starting_structure": "a calculated one from the Materials Project"}, "values": {"magnetic_order": "ferrimagnetic", "kind_of_order_is_decided_in_this_method": false, "net_moment_μB_per_formula_unit": 9.0, "magnetisation_T": 0.55, "site_moments_μB": {"Yb": -0.76, "Cu": -0.64, "Mn": 2.82, "O": -0.1}, "spin_polarisation_at_fermi_level_percent": 100, "whole_band_gap_of_the_insulating_spin_eV": 1.94, "with_spin_orbit": {"sizes_of_spin_moments_μB": {"Yb": 0.69, "Cu": 0.64, "Mn": 2.83}, "net_spin_moment_μB_per_formula_unit": 9.1}, "without_it_on_the_same_k_points": {"sizes_of_spin_moments_μB": {"Yb": 0.77, "Cu": 0.64, "Mn": 2.82}, "net_spin_moment_μB_per_formula_unit": 9.0}}, "ground_state": {"method": "r²SCAN+U", "program": "dft", "energy_above_hull_meV_per_atom": 13}, "notes_on_the_results": {"notes": ["By their coarse meshes of k-points, the list's energies can be several meV off.", "The magnetic order is undecided, since the lowest states are too close to rank with confidence. One of them has a net moment of 10.6 μB per formula unit, and the values are for another. Cu and Mn spins are opposed in all of the Cu–Mn pairs at 3.13 Å and in none of the Cu–Cu pairs at 3.62 Å. The pairs of Cu and Mn spins that O bridges at over 140° are Mn–O–Mn at 3.62 Å (142°), all parallel.", "This is the lowest state found from 41 collinear starts. The list's distances and energies, per Yb or Cu or Mn atom, are from rougher runs with fewer k-points, on one structure close to the final one. With the two compared states relaxed and with the full k-points, this state lies 21 meV per Yb or Cu or Mn atom below the state that parallel spins led to. The list leaves out further states, from +2.8 up.", "The electrons with a U may settle in several states, and this is the lowest that a search found in this cell. A run that starts from free atoms' orbitals, with high parallel spins, ends instead in another metallic state. That lies 7 meV per atom above the lowest state that a search of the orbitals finds, with both on a starting guess that a learned potential had relaxed and DFT hadn't.", "It is a half-metal, with its gap in the minority spin.", "The crystal comes out as a metal with its U, which suits insulators: a U favours moments, and an order of charges or orbitals that would open a gap can be missed."]}}